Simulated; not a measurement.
{"what": "the In 3d, Hf 4f, Zn 2p and O 1s XPS lines at a defect", "defect": "a vacancy of O", "place": "0.4 Å into the amorphous HfO₂ from interface 1, amorphous In₃GaZn₂O₈ under amorphous HfO₂", "stack": "amorphous HfO₂ on amorphous In₃GaZn₂O₈", "series": ["XPS lines: the O vacancy in a stack of amorphous HfO₂ on amorphous In₃GaZn₂O₈, by its depth at interface 1, amorphous In₃GaZn₂O₈ under amorphous HfO₂"], "model": "The clean cell has 260 atoms and is 11.0 × 11.0 Å in the plane. It repeats 14 Å of amorphous In₃GaZn₂O₈ and 12 Å of amorphous HfO₂, with no vacuum. The periodic stack has 14 Å of amorphous In₃GaZn₂O₈ and 12 Å of amorphous HfO₂, with two abrupt interfaces and no hydrogen. Both glasses were melted and quenched together, with walls to keep their cations from mixing, on the learned potential NEP89, and then annealed on the learned potential PET-MAD, while a restraint kept the layers from polarising along the normal. This one was chosen from 8 that r²SCAN relaxed, by their energies, gaps, built-in fields and odd coordinations. It was quenched as InGaZnO₄, and In then replaced half of the Ga, evenly in depth and on the sites with more neighbours. r²SCAN aged it by keeping whichever of 812 local disturbances lowered it, and relaxed its atoms and its period at a fixed area. The glass rearranged on that replacement, with atoms moving by up to 2.3 Å, so a site may have other neighbours than in the InGaZnO₄ stack. The disorder of so small a cell leaves a built-in field of about 0.4 V/nm in the amorphous In₃GaZn₂O₈, in r²SCAN. It is one model of many possible local structures.", "method": "XPS binding energies by ΔSCF in VASP 6.6.1, with plane waves to 420 eV and PAW potentials, in the screened hybrid HSE06, the meta-GGA r²SCAN and the GGA PBEsol, each self-consistent. A binding energy is the total energy with one core electron taken from one atom, less the ground state's, with the atoms held. The valence electrons relax about the hole. The hole is spherical and has no spin, and the other core electrons are frozen, so there are no multiplets, spin–orbit splittings, satellites or widths. The structures were relaxed beforehand in our DFT code's HSE06. The runs have the one k-point (¼, ¼, ¼). The electron leaves the cell, and the hole's periodic images are removed by this study's own solution of Komsa and Pasquarello's model, with the layers' calculated optical permittivities. That leaves a lone hole at its nearest interface, with the thick layer on each side going on for ever, and with any layer of under 8.5 Å between them as it is. No layer has free carriers. The defect has the lowest form that a search found near its site, from starts that were built by rule or proposed by learned potentials. It's named as it was built, and its bonds show what it became. Only a few of the added and near atoms have a hole. Most near ones were picked for a bond to an added atom or for the largest change of their potential in our DFT code, so they aren't typical. Each charge has the spin that a search for lower electronic states found in our DFT code, and keeps it with the hole. Of the charges that stayed at the defect, those given are up to three that HSE06 has lowest as the Fermi level crosses the upper half of the gap of amorphous In₃GaZn₂O₈, with the one at its top, and the neutral one of a bare O vacancy. None under −4 was tried, and those over +4 only for some impurities and added protons. The defect's own images are removed by that model too, with static permittivities, and its cell is lined up with the clean stack at the far atoms. The PAW files are Ga_d, Hf_sv_GW, In_d, O and Zn. VASP's warning from BRMIX comes once, as a charged cell's run starts from neutral atoms' densities, and is harmless there. Where mixing didn't settle, a run went on by direct minimisation, and any error from FEXCP is that first try's.", "known_errors": "Against measurements, this study's HSE06 values (r²SCAN's at metals) were off on average by 0.32 eV (28.4%) in 55 shifts of atoms at interfaces or defects (with the right sign in 50 of the 51 of 0.3 eV or more), 0.33 eV (12.1%) in 16 shifts between layers (with the right sign in 16 of the 16 of 0.3 eV or more) and 0.42 eV (42% of a typical shift of 1 eV) in 38 lines counted from another element's or from a metal's Fermi level. Our marks are 25% with nine right signs in ten for each of the first two groups, and 0.5 eV for the third. By those, the first misses. Without GeO₂'s values, whose miss led us to change Ge's PAW file, the first group was 0.29 eV (26.6%) off, and the first misses. 49 more measured values have no calculated one. A measured peak's assignment to a bonding is itself often inferred, and some were measured on another shell, as Ga's and Ge's 3d. Of the shifts in the first two groups, In's 2 were 0.20 eV (41%) off, too small; O's 12 were 0.50 eV (32.1%) off. As a test of the frozen core, HSE06's shifts between gas molecules were set against all-electron ΔSCF in PySCF: In 3d was, in one shift, within 0.01 eV (1%); Hf 4f was, on average over 3 shifts, 0.29 eV (21%) too large; Zn 2p was, on average over 2 shifts, 0.07 eV (5%) too small; O 1s was, on average over 15 shifts, 0.02 eV (1%) off. In r²SCAN, a cell of twice the area moved six shifts in three clean stacks by up to 0.04 eV (4% of a shift of 1 eV), and a 4 × 4 mesh of k-points by up to 0.01. A shift between two layers includes this model's interface dipole. Its error can only be judged from the band offsets, which have the functional's own error too. Over this study's defects the size checks average 0.02, 0.03 and 0.07 eV at charges 0, ±1 and ±2 (about 9, 3 and 6% of the initial-state changes), though far-reaching forms have none. At ±3 and ±4, where few have one, the correction for the defect's images averages 0.4 eV (25%). No higher charge has one, so those are the least sure. ", "notes": ["With the defect in charge +2, Hf143 lies 1.6 Å from its own site in the clean stack; 6 bonds beyond the defect's own atoms have formed or broken, so the changes include a rearrangement of the stack."], "conventions": "A shift is positive where the binding energy is higher, and counts from a layer's mean line in the clean stack: In 3d, Zn 2p and O 1s from that of the amorphous In₃GaZn₂O₈ and Hf 4f and O 1s from that of the amorphous HfO₂. A mean line is that of the layer's regular inner atoms, with their mean initial state and the mean screening of up to three of them. A shift's initial-state part is that of the core's Kohn–Sham level in the ground state, and its final-state part is the rest, which comes from how the hole is screened. Where both layers have an element, each atom's shift counts from the layer in which it lies. No shift between the two layers is given, since this model's interface dipole is probably far from a real stack's. Each binding energy is calculated as a difference from the same line in a gas, and put on an absolute scale by the measured Zn 2p₃/₂ at 1029.1 eV in Zn (as given in J. Chem. Phys., 68, 696, 1978) and O 1s at 539.9 eV in H₂O (as given in Huang, J. Chem. Theory Comput., 20, 7990, 2024). A shift uses no measured value. The valence edge of amorphous In₃GaZn₂O₈ is its bulk's, at the layer's middle in the clean stack, in each functional's own bands, and a crystal's includes spin–orbit coupling. Its distance from this cell's last filled level is our DFT code's, with r²SCAN's for PBEsol. A measurement from the Fermi level is higher by that level's height over the edge. An IAO charge is an atom's charge in our DFT code's intrinsic atomic orbitals, in HSE06, without the hole. Atoms keep their numbers in the clean stack. A depth counts from the plane that divides two layers, which an interface's own atoms can lie on either side of. Interface 1 is amorphous In₃GaZn₂O₈ under amorphous HfO₂. Interface 2 is amorphous In₃GaZn₂O₈ over amorphous HfO₂. Added atoms follow the last. A change is an atom's binding energy with the defect, less its own in the clean stack. Places in Å count from the defect's centre, with z across the layers. A size check is what a cell of twice the area, relaxed again, would add to a line's initial-state part, going by the potential at that atom in our DFT code's HSE06. The values don't include it.", "mean_lines_of_the_clean_stack": [{"line": "In 3d", "layer": "amorphous In₃GaZn₂O₈", "inner_atoms": 18, "of_which_a_hole_counts_in_the_mean": 3, "shift_eV": "the zero", "In 3d binding energy from the valence edge of amorphous In₃GaZn₂O₈, less that of gaseous InCl₃ from the vacuum, eV": {"HSE06": -11.03, "r²SCAN": -10.23, "PBEsol": -9.99}, "standard_deviation_of_their_initial_state_shifts_in_PBEsol_eV": 0.2, "slope_of_the_layer's_initial_state_shifts_along_z_in_PBEsol_eV_per_nm": -0.44, "part of the line that is screening by the other layers, in the continuum model, eV": 0.0}, {"line": "Zn 2p", "layer": "amorphous In₃GaZn₂O₈", "inner_atoms": 9, "of_which_a_hole_counts_in_the_mean": 3, "shift_eV": "the zero", "Zn 2p₃/₂ binding energy from the valence edge of amorphous In₃GaZn₂O₈, eV": {"HSE06": 1019.09, "r²SCAN": 1019.82, "PBEsol": 1019.96}, "standard_deviation_of_their_initial_state_shifts_in_PBEsol_eV": 0.28, "slope_of_the_layer's_initial_state_shifts_along_z_in_PBEsol_eV_per_nm": -0.44, "part of the line that is screening by the other layers, in the continuum model, eV": 0.0}, {"line": "O 1s", "layer": "amorphous In₃GaZn₂O₈", "inner_atoms": 45, "of_which_a_hole_counts_in_the_mean": 3, "shift_eV": "the zero", "O 1s binding energy from the valence edge of amorphous In₃GaZn₂O₈, eV": {"HSE06": 527.84, "r²SCAN": 528.68, "PBEsol": 529.04}, "standard_deviation_of_their_initial_state_shifts_in_PBEsol_eV": 0.3, "slope_of_the_layer's_initial_state_shifts_along_z_in_PBEsol_eV_per_nm": -0.44, "part of the line that is screening by the other layers, in the continuum model, eV": 0.0}, {"line": "Hf 4f", "layer": "amorphous HfO₂", "inner_atoms": 20, "of_which_a_hole_counts_in_the_mean": 3, "shift_eV": "the zero", "Hf 4f binding energy on a scale that puts the mean O 1s line of the amorphous HfO₂ at 531 eV, less that of gaseous HfF₄ from the vacuum, eV": {"HSE06": -8.03, "r²SCAN": -7.96, "PBEsol": -8.09}, "standard_deviation_of_their_initial_state_shifts_in_PBEsol_eV": 0.27, "slope_of_the_layer's_initial_state_shifts_along_z_in_PBEsol_eV_per_nm": 0.06, "part of the line that is screening by the other layers, in the continuum model, eV": 0.0}, {"line": "O 1s", "layer": "amorphous HfO₂", "inner_atoms": 43, "of_which_a_hole_counts_in_the_mean": 3, "shift_eV": "the zero", "standard_deviation_of_their_initial_state_shifts_in_PBEsol_eV": 0.28, "slope_of_the_layer's_initial_state_shifts_along_z_in_PBEsol_eV_per_nm": 0.06, "part of the line that is screening by the other layers, in the continuum model, eV": 0.0}], "the_same_atoms_in_the_clean_stack": [{"atom": "In15", "place": "1.5 Å into the amorphous In₃GaZn₂O₈ from interface 1", "bonds_angstrom": {"O218": 2.093, "O237": 2.114, "O182": 2.126, "O82": 2.159, "O195": 2.182}, "iao_charge": 1.16, "In 3d shift, eV": {"HSE06": 0.02, "r²SCAN": 0.02, "PBEsol": 0.02}, "parts_of_PBEsol's_shift_eV": {"initial_state": 0.06, "final_state": -0.04}}, {"atom": "Hf143", "place": "1.1 Å into the amorphous HfO₂ from interface 1", "bonds_angstrom": {"O128": 2.029, "O84": 2.042, "O130": 2.097, "O182": 2.102, "O129": 2.187, "O195": 2.282}, "iao_charge": 1.6, "Hf 4f shift, eV": {"HSE06": 0.28}, "parts_of_PBEsol's_shift_eV": {"final_state": -0.02}}, {"atom": "Zn55", "place": "0.1 Å into the amorphous HfO₂ from interface 1", "bonds_angstrom": {"O63": 1.96, "O182": 1.99, "O136": 2.005, "O76": 2.011}, "iao_charge": 1.52, "parts_of_PBEsol's_shift_eV": {"initial_state": 0.31, "final_state": -0.07}}, {"atom": "O198", "place": "4.2 Å into the amorphous HfO₂ from interface 1", "bonds_angstrom": {"Hf146": 2.035, "Hf159": 2.084, "Hf164": 2.241}, "bond_angles_degrees": [102, 104, 151], "iao_charge": -0.78, "O 1s shift, eV": {"r²SCAN": -0.21}, "parts_of_PBEsol's_shift_eV": {"initial_state": -0.2, "final_state": -0.02}}, {"atom": "O129", "place": "3.0 Å into the amorphous HfO₂ from interface 1", "bonds_angstrom": {"Hf143": 2.187, "Hf171": 2.282, "Hf179": 2.345, "Hf159": 2.453}, "iao_charge": -0.86, "O 1s shift, eV": {"HSE06": -0.04, "r²SCAN": -0.04, "PBEsol": -0.05}, "parts_of_PBEsol's_shift_eV": {"initial_state": 0.2}}], "with_the_defect": [{"charge": "+2", "net_spin_moment_mu_B": 0, "Fermi levels at which our DFT code's HSE06 has it lowest of the charges that stayed at the defect, in eV over the valence edge of amorphous In₃GaZn₂O₈ where that layer comes nearest, in a gap of 2.26 eV": [0.0, 2.09], "place": "0.4 Å into the amorphous HfO₂ from interface 1", "new_bonds_angstrom": {"In5–O218": 2.1, "In15–O250": 2.17, "Zn55–O250": 2.01, "O64–Hf173": 2.36, "Hf143–O187": 2.63, "Hf143–O198": 2.24, "Hf143–O201": 2.26, "Hf144–O195": 2.54}, "broken_bonds_angstrom": {"In9–O250": 3.28, "Ga20–O218": 2.98, "Hf143–O195": 3.96, "Hf173–O201": 3.37}, "atoms_with_a_hole": [{"atom": "In15", "which": "2.3 Å from the defect's centre", "place": "1.8 Å into the amorphous In₃GaZn₂O₈ from interface 1", "bonds_angstrom": {"O195": 2.091, "O82": 2.1, "O237": 2.12, "O218": 2.131, "O250": 2.171}, "iao_charge": 1.18, "In 3d shift, eV": {"HSE06": 0.49, "r²SCAN": 0.46, "PBEsol": 0.43}, "parts_of_PBEsol's_shift_eV": {"initial_state": 0.46, "final_state": -0.03}, "change_eV": {"HSE06": 0.47, "r²SCAN": 0.43, "PBEsol": 0.41}, "parts_of_PBEsol's_change_eV": {"initial_state": 0.41, "final_state": 0.0}, "size_check_eV": -0.05}, {"atom": "Hf143", "which": "3.5 Å from the defect's centre", "place": "2.4 Å into the amorphous HfO₂ from interface 1", "bonds_angstrom": {"O130": 2.052, "O84": 2.069, "O128": 2.088, "O198": 2.242, "O129": 2.255, "O201": 2.258, "O187": 2.63}, "iao_charge": 1.62, "Hf 4f shift, eV": {"HSE06": 0.76, "r²SCAN": 0.7, "PBEsol": 0.64}, "parts_of_PBEsol's_shift_eV": {"initial_state": 0.7, "final_state": -0.06}, "change_eV": {"HSE06": 0.48, "r²SCAN": 0.46, "PBEsol": 0.43}, "parts_of_PBEsol's_change_eV": {"initial_state": 0.47, "final_state": -0.04}, "size_check_eV": -0.02}, {"atom": "Zn55", "which": "2.0 Å from the defect's centre", "place": "0.1 Å into the amorphous In₃GaZn₂O₈ from interface 1", "bonds_angstrom": {"O136": 1.959, "O63": 1.977, "O250": 2.013, "O76": 2.081}, "iao_charge": 1.52, "parts_of_PBEsol's_shift_eV": {"initial_state": 0.78, "final_state": -0.16}, "change_eV": {"HSE06": 0.47, "r²SCAN": 0.44, "PBEsol": 0.38}, "parts_of_PBEsol's_change_eV": {"initial_state": 0.48, "final_state": -0.1}, "size_check_eV": -0.06}, {"atom": "O198", "which": "4.7 Å from the defect's centre", "place": "4.0 Å into the amorphous HfO₂ from interface 1", "bonds_angstrom": {"Hf146": 2.072, "Hf159": 2.111, "Hf143": 2.242, "Hf164": 2.779}, "iao_charge": -0.8, "O 1s shift, eV": {"HSE06": 0.46, "r²SCAN": 0.44, "PBEsol": 0.38}, "parts_of_PBEsol's_shift_eV": {"initial_state": 0.47, "final_state": -0.09}, "change_eV": {"r²SCAN": 0.65, "PBEsol": 0.61}, "parts_of_PBEsol's_change_eV": {"initial_state": 0.67, "final_state": -0.06}, "size_check_eV": -0.06}, {"atom": "O129", "which": "2.9 Å from the defect's centre", "place": "3.2 Å into the amorphous HfO₂ from interface 1", "bonds_angstrom": {"Hf171": 2.205, "Hf143": 2.255, "Hf179": 2.302, "Hf159": 2.322}, "iao_charge": -0.84, "O 1s shift, eV": {"HSE06": 0.28}, "parts_of_PBEsol's_shift_eV": {"initial_state": 0.39, "final_state": -0.17}, "change_eV": {"HSE06": 0.32, "r²SCAN": 0.29, "PBEsol": 0.27}, "parts_of_PBEsol's_change_eV": {"initial_state": 0.19, "final_state": 0.08}, "size_check_eV": 0.03}], "near_atoms_angstrom": {"Zn55": [1.25, 1.45, -0.51], "O136": [0.85, 1.57, 1.41], "In15": [-0.83, -0.48, -2.13], "O250": [1.17, 0.36, -2.2], "Hf171": [-0.97, 0.92, 2.19], "O109": [-1.77, 1.85, 0.66], "O237": [-2.31, -1.14, -0.76], "O195": [0.06, -2.32, -1.69], "O129": [0.16, -0.87, 2.8], "O84": [2.6, -1.0, 1.11], "O128": [-0.44, -2.86, 1.29], "O63": [0.48, 3.19, -1.04], "O76": [3.23, 0.94, -0.9], "Hf143": [1.49, -2.5, 2.0], "Hf144": [-1.93, -3.1, -0.31], "Zn41": [3.6, -0.94, -0.55], "O82": [-2.41, 0.73, -2.79], "O198": [2.68, -1.48, 3.6]}, "PBEsol's initial-state changes of the near atoms' lines, with no hole, eV": {"Zn55 2p": 0.48, "O136 1s": 0.57, "In15 3d": 0.41, "O250 1s": 0.32, "Hf171 4f": 0.08, "O109 1s": 0.19, "O237 1s": 0.46, "O195 1s": -0.32, "O129 1s": 0.19, "O84 1s": 0.16, "O128 1s": 0.1, "O63 1s": 0.0, "Hf143 4f": 0.47, "Zn41 2p": -0.1, "O82 1s": 0.5}}, {"charge": "0", "net_spin_moment_mu_B": 0, "Fermi levels at which our DFT code's HSE06 has it lowest of the charges that stayed at the defect, in eV over the valence edge of amorphous In₃GaZn₂O₈ where that layer comes nearest, in a gap of 2.26 eV": [2.09, 2.26], "place": "0.4 Å into the amorphous HfO₂ from interface 1", "new_bonds_angstrom": {"In15–Zn55": 2.65, "Hf144–O195": 2.54}, "broken_bonds_angstrom": {"In5–O195": 3.05, "O129–Hf159": 3.24}, "atoms_with_a_hole": [{"atom": "In15", "which": "1.9 Å from the defect's centre", "place": "1.4 Å into the amorphous In₃GaZn₂O₈ from interface 1", "bonds_angstrom": {"O218": 2.172, "O237": 2.202, "O82": 2.272, "O195": 2.308, "Zn55": 2.65}, "iao_charge": 0.4, "In 3d shift, eV": {"HSE06": -0.73, "r²SCAN": -0.65, "PBEsol": -0.58}, "parts_of_PBEsol's_shift_eV": {"initial_state": -0.19, "final_state": -0.39}, "change_eV": {"HSE06": -0.75, "PBEsol": -0.6}, "parts_of_PBEsol's_change_eV": {"final_state": -0.36}, "size_check_eV": 0.03}, {"atom": "Hf143", "which": "2.3 Å from the defect's centre", "place": "1.0 Å into the amorphous HfO₂ from interface 1", "bonds_angstrom": {"O130": 2.013, "O128": 2.027, "O195": 2.039, "O84": 2.067, "O129": 2.129}, "iao_charge": 1.54, "Hf 4f shift, eV": {"HSE06": 0.13, "r²SCAN": 0.08, "PBEsol": 0.08}, "parts_of_PBEsol's_shift_eV": {"final_state": -0.14}, "change_eV": {"HSE06": -0.16, "r²SCAN": -0.16, "PBEsol": -0.14}, "parts_of_PBEsol's_change_eV": {"initial_state": -0.02, "final_state": -0.12}, "size_check_eV": 0.01}, {"atom": "Zn55", "which": "1.7 Å from the defect's centre", "place": "0.1 Å into the amorphous In₃GaZn₂O₈ from interface 1", "bonds_angstrom": {"O63": 2.012, "O136": 2.06, "O76": 2.145, "In15": 2.65}, "iao_charge": 1.36, "Zn 2p shift, eV": {"r²SCAN": -0.07, "PBEsol": -0.02}, "parts_of_PBEsol's_shift_eV": {"initial_state": 0.52, "final_state": -0.54}, "change_eV": {"HSE06": -0.33, "r²SCAN": -0.31}, "parts_of_PBEsol's_change_eV": {"final_state": -0.47}, "size_check_eV": 0.04}, {"atom": "O198", "which": "5.0 Å from the defect's centre", "place": "4.2 Å into the amorphous HfO₂ from interface 1", "bonds_angstrom": {"Hf146": 2.035, "Hf159": 2.057, "Hf164": 2.312}, "bond_angles_degrees": [103, 104, 148], "iao_charge": -0.79, "O 1s shift, eV": {"HSE06": -0.16, "r²SCAN": -0.16, "PBEsol": -0.18}, "parts_of_PBEsol's_shift_eV": {"initial_state": -0.13, "final_state": -0.05}, "change_eV": {"HSE06": 0.06, "r²SCAN": 0.05, "PBEsol": 0.04}, "parts_of_PBEsol's_change_eV": {"initial_state": 0.07, "final_state": -0.03}, "size_check_eV": 0.04}, {"atom": "O129", "which": "2.4 Å from the defect's centre", "place": "2.5 Å into the amorphous HfO₂ from interface 1", "bonds_angstrom": {"Hf171": 2.127, "Hf143": 2.129, "Hf179": 2.229}, "bond_angles_degrees": [103, 106, 131], "iao_charge": -0.83, "O 1s shift, eV": {"HSE06": -0.09, "r²SCAN": -0.09}, "parts_of_PBEsol's_shift_eV": {"initial_state": 0.09, "final_state": -0.2}, "change_eV": {"HSE06": -0.05, "r²SCAN": -0.05, "PBEsol": -0.07}, "parts_of_PBEsol's_change_eV": {"final_state": 0.04}, "size_check_eV": 0.01}], "near_atoms_angstrom": {"Zn55": [0.86, 1.4, -0.47], "In15": [-0.81, -1.73], "Hf143": [0.84, -2.04, 0.63], "O129": [-0.12, -0.93, 2.18], "O136": [0.74, 1.81, 1.55], "Hf171": [-1.05, 0.99, 2.15], "O195": [0.03, -2.31, -1.22], "O84": [2.52, -0.88, 0.99], "O109": [-1.87, 2.06, 0.72], "O237": [-2.51, -1.22, -0.74], "O76": [2.89, 1.04, -1.05], "O63": [0.38, 3.26, -1.06], "O128": [-0.72, -3.18, 1.24], "O250": [1.44, 0.38, -3.34], "Zn41": [3.53, -0.75, -0.71], "O82": [-2.56, 0.91, -2.63], "O190": [-2.58, -0.48, 2.82], "O198": [3.0, -1.38, 3.79]}, "PBEsol's initial-state changes of the near atoms' lines, with no hole, eV": {"Hf143 4f": -0.02, "O136 1s": -0.02, "Hf171 4f": -0.23, "O195 1s": 0.0, "O84 1s": 0.02, "O109 1s": -0.06, "O237 1s": -0.14, "O76 1s": -0.27, "O128 1s": -0.07, "Zn41 2p": -0.07, "O82 1s": -0.31, "O190 1s": -0.15}}], "agreement_of_the_functionals_on_the_changes": {"margin": 0.1, "all methods": {"on_each_atom's_sign": {"agree": 8, "disagree": 0, "too_close_to_tell": 2}, "on_each_pair's_order": {"agree": 40, "disagree": 0, "too_close_to_tell": 5}}, "r²SCAN against HSE06": {"on_each_atom's_sign": {"agree": 8, "disagree": 0, "too_close_to_tell": 2}, "on_each_pair's_order": {"agree": 41, "disagree": 0, "too_close_to_tell": 4}, "mean_difference": -0.007, "mean_absolute_difference_as_percent_of_the_mean_size": 6.6, "mean_absolute_difference_in_changes_between_atoms_as_percent_of_their_mean_size": 6.8}, "PBEsol against HSE06": {"on_each_atom's_sign": {"agree": 8, "disagree": 0, "too_close_to_tell": 2}, "on_each_pair's_order": {"agree": 41, "disagree": 0, "too_close_to_tell": 4}, "mean_difference": -0.011, "mean_absolute_difference_as_percent_of_the_mean_size": 16.2, "mean_absolute_difference_in_changes_between_atoms_as_percent_of_their_mean_size": 15.9}}, "median minutes for one hole on 32 CPUs, with each functional starting from the last one's orbitals": {"PBEsol": 9.0, "r²SCAN": 8.6, "HSE06": 90.9}, "run_times": ["single points of the ground state in VASP, in PBEsol, then r²SCAN, then HSE06, 3 runs (259 to 260 atoms): 8,113 to 9,295 s each on 32 vCPUs (AMD EPYC, Intel Xeon).", "single points with a core hole in VASP, in PBEsol, then r²SCAN, then HSE06, 30 runs (259 to 260 atoms): 4,225 to 14,204 s each on 32 vCPUs (AMD EPYC, Intel Xeon)."]}